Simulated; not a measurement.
{"step": "a step that breaks O284–H286 and forms N9–H286 and Si25–O284, which the search gave in place of Si–N + H₂O → Si–OH + H–N", "site": "one of the stack's own Si–N bonds", "place": "1.2 Å into the 4H-SiC from interface 2, the C face, (000-1), of 4H-SiC under nitrided SiO₂", "stack": "nitrided SiO₂ on the polar faces of 4H-SiC", "model": "The clean cell has 283 atoms and is 11.1 × 11.1 Å in the plane. It repeats 15 Å of 4H-SiC and 12 Å of amorphous SiO₂, with no vacuum. In the plane the 4H-SiC has r²SCAN's lattice constant (a = 3.078 Å). The film is one small, fully bonded network of about 2.3 g/cm³, which stands in for the glass. It has five N atoms near interface 1, but its band edges and permittivity are taken as the pure oxide's. Interface 1 has six Si–O and five Si–N bonds to the film, with one C adatom on three Si. Interface 2 has three C–Si and three C–O bonds to the film, with eight threefold N atoms in place of C. The cell is one of 48 networks that were annealed by switching bonds under a model of springs, with three H atoms on chosen sorts of site. The learned potential PET-MAD relaxed the lowest, and r²SCAN chose among eight for a low energy, a clean gap, a small field in the channel and a usual density. The cell was aged until 47 anneals and pushes with PET-MAD proposed nothing that r²SCAN put 0.01 eV lower. r²SCAN then relaxed its atoms and its period. A real interface has many local structures, and this is only one.", "method": "Plane-wave PAW DFT in our DFT code, with waves that fade out about a cutoff of 510 eV and end at 561, the one k-point (¼, ¼, ¼) and 0.01 eV of Gaussian smearing. A model of springs sketched routes for this step, with its possible partners and the sides from which they meet. PET-MAD and another learned potential followed those, and proposed 2 routes. The meta-GGA r²SCAN took a single point at each one's top, and relaxed the ends of each, with all atoms free in a fixed lattice. It ran a climbing-image nudged elastic band of five inner images on 1 of them. The screened hybrid HSE06 then relaxed that route's ends and band again. The values in the double range-separated hybrid HISS are single points on HSE06's structures. The values in r²SCAN+rVV10 and the GGA RPBE are single points on r²SCAN's structures. The periodic images of each stage's fitted dipole are removed by this study's own model of layered dielectrics. Every functional's start, top and end were solved with a search for lower electronic states. This is one step at one site of one model, and another mechanism can be lower. The energies have no vibrations, tunnelling or temperature.", "known_errors": "Against 10 measured activation energies of H₂'s reaction with dangling bonds and of the H's loss, with zero-point terms, HSE06 was 0.35 eV off on average (16% of their size). That missed our marks, but beat predicting no change between like cases. The others' mean misses were: HISS 0.36 eV (17%), r²SCAN 0.39 eV (18%). At the Si and Ge of a channel, its barriers counted from H₂ in the gas were on average 0.33 eV too low (21%), and its energies to free an H atom 0.48 eV too high (18%). Some of the measured barriers count from H₂ dissolved in the oxide, which could move that first error by 0.1 eV (6%) either way. Those are all in Si, SiGe, SiC or SiO₂, and no other material's, passivant's or step's energy was checked. In 162 cases drawn at random, a wider search from another seed found a top over 0.1 eV lower in r²SCAN for 11, by up to 1.05 eV (65% of its barrier). In 124 cases, VASP's r²SCAN barrier on the same structures differed by 0.01 eV on average (0.9%).", "notes": ["The path was begun for the named step, so a more direct one between these ends can be much lower.", "In HSE06 and r²SCAN the step between the relaxed ends differs from its name, as N9–Si25 is bonded at both ends."], "conventions": "The reaction energy is the end's less the start's. Each is this route's own local minimum, with the reactants or the products side by side, and their lowest form can lie well under it. Atoms keep their numbers in the clean stack, but for added ones and the site's own H, which follow those, and z runs across the layers. Each near atom is given in one periodic image, so a bond may cross the cell's edge. An IAO charge is an atom's charge in our DFT code's intrinsic atomic orbitals.", "bonds_in_HSE06": {"broken": ["O284–H286"], "formed": ["N9–H286", "Si25–O284"]}, "barrier_eV": {"HSE06": 0.46, "HISS": 0.54, "r²SCAN": 0.45, "r²SCAN+rVV10": 0.46, "RPBE": 0.38}, "reverse_barrier_eV": {"HSE06": 0.37, "HISS": 0.46, "r²SCAN": 0.31, "r²SCAN+rVV10": 0.3, "RPBE": 0.2}, "reaction_energy_eV": {"HSE06": 0.1, "HISS": 0.08, "r²SCAN": 0.14, "r²SCAN+rVV10": 0.15, "RPBE": 0.18}, "eV over the neutral site alone and H₂O in the gas": {"start": {"HSE06": 1.15, "HISS": 1.09, "r²SCAN": 0.92, "r²SCAN+rVV10": 0.67, "RPBE": 1.75}, "top": {"HSE06": 1.61, "HISS": 1.63, "r²SCAN": 1.38, "r²SCAN+rVV10": 1.13, "RPBE": 2.13}, "end": {"HSE06": 1.24, "HISS": 1.16, "r²SCAN": 1.06, "r²SCAN+rVV10": 0.83, "RPBE": 1.93}}, "agreement_of_the_functionals": {"spread_of_the_barrier": "0.16 eV, or 35% of HSE06's barrier", "all_give_the_reaction_energy_one_sign": true}, "paths": {"HSE06": {"distance_along_it_angstrom": [0.0, 0.43, 0.91, 1.21, 1.59, 1.89, 2.25], "uncorrected_energy_eV": [0.0, 0.07, 0.47, 0.37, 0.29, 0.15, 0.1], "lengths_angstrom": {"N9–Si25": [1.85, 1.87, 1.93, 1.96, 1.99, 2.03, 2.08], "N9–H286": [1.97, 1.7, 1.22, 1.06, 1.04, 1.03, 1.02], "Si25–O284": [2.79, 2.69, 2.57, 2.53, 2.18, 1.93, 1.82], "O284–H286": [0.97, 0.99, 1.31, 1.62, 1.73, 1.81, 1.89]}}, "r²SCAN": {"distance_along_it_angstrom": [0.0, 0.31, 0.67, 0.99, 1.44, 1.9, 2.36], "uncorrected_energy_eV": [0.0, 0.03, 0.2, 0.46, 0.36, 0.25, 0.14], "lengths_angstrom": {"N9–Si25": [1.86, 1.87, 1.9, 1.94, 1.98, 2.01, 2.09], "N9–H286": [2.01, 1.82, 1.56, 1.22, 1.05, 1.03, 1.03], "Si25–O284": [2.82, 2.77, 2.65, 2.61, 2.5, 2.04, 1.82], "O284–H286": [0.97, 0.99, 1.04, 1.33, 1.74, 1.79, 1.9]}}}, "hydrogen's_vibrations_in_r²SCAN": {"moving_atoms_with_all_others_held": ["H286"], "harmonic_modes_per_cm": {"start": [631, 1224, 3487], "top": ["780i", 1442, 1546], "end": [957, 1157, 3227]}, "zero_point_energy_to_add_eV": {"barrier": {"H": -0.146, "D": -0.103}, "reverse_barrier": {"H": -0.146, "D": -0.103}, "reaction_energy": {"H": 0.0, "D": 0.0}}}, "rates": {"about": "Estimates as (kT/h) exp(−barrier/kT), with any zero-point term above, and with no entropy or tunnelling. They are for atoms that already lie as at that end, so the supply of a reactant isn't in them. A barrier under 0.15 eV has none, nor has a path with no top between its ends, or an end that is held or that lies over a dip. The isotope ratio is from the harmonic partition functions of the modes above. An error of 0.1 eV is a factor of 18 at 125 °C, and of 6 at 400 °C.", "forward at 125 °C": {"log10_per_second": {"HSE06": 8.9, "HISS": 7.9, "r²SCAN": 9.1, "r²SCAN+rVV10": 8.9, "RPBE": 10.0}, "spread_in_decades": 2.1, "rate_over_that_with_D_for_every_moving_H": 3.9}, "forward at 400 °C": {"log10_per_second": {"HSE06": 10.8, "HISS": 10.2, "r²SCAN": 10.9, "r²SCAN+rVV10": 10.8, "RPBE": 11.4}, "spread_in_decades": 1.2, "rate_over_that_with_D_for_every_moving_H": 2.4}, "reverse at 125 °C": {"log10_per_second": {"HSE06": 10.1, "HISS": 8.9, "r²SCAN": 10.8, "r²SCAN+rVV10": 11.0}, "spread_in_decades": 2.1, "rate_over_that_with_D_for_every_moving_H": 3.7}, "reverse at 400 °C": {"log10_per_second": {"HSE06": 11.5, "HISS": 10.8, "r²SCAN": 11.9, "r²SCAN+rVV10": 12.0}, "spread_in_decades": 1.2, "rate_over_that_with_D_for_every_moving_H": 2.3}}, "electrons_in_HSE06": {"gap of 4H-SiC, eV": 3.13, "start": {"iao_charges": {"O284": -0.67, "H285": 0.39, "H286": 0.39, "N9": -1.03, "Si25": 1.24}}, "top": {"iao_charges": {"O284": -0.76, "H285": 0.38, "H286": 0.33, "N9": -0.92, "Si25": 1.25}}, "end": {"iao_charges": {"O284": -0.78, "H285": 0.39, "H286": 0.34, "N9": -0.89, "Si25": 1.29}}}, "ends_in_HSE06": {"start": [{"atom": "O284", "bonds_angstrom": {"H285": 0.967, "H286": 0.97, "Si217": 2.048}, "bond_angles_degrees": [107.5, 114.4, 121.2]}, {"atom": "H285", "bonds_angstrom": {"O284": 0.967}}, {"atom": "H286", "bonds_angstrom": {"O284": 0.97}}, {"atom": "N9", "bonds_angstrom": {"Si23": 1.788, "Si22": 1.811, "Si25": 1.855}, "bond_angles_degrees": [112.3, 114.3, 115.4]}, {"atom": "Si25", "bonds_angstrom": {"N14": 1.811, "N9": 1.855, "C40": 1.856, "C13": 1.883}, "bond_angles_degrees": [105.0, 106.0, 108.5, 109.2, 111.5, 116.3]}], "end": [{"atom": "O284", "bonds_angstrom": {"H285": 0.965, "Si25": 1.819, "Si217": 1.909}, "bond_angles_degrees": [95.2, 112.8, 117.1]}, {"atom": "H285", "bonds_angstrom": {"O284": 0.965}}, {"atom": "H286", "bonds_angstrom": {"N9": 1.024}}, {"atom": "N9", "bonds_angstrom": {"H286": 1.024, "Si23": 1.816, "Si22": 1.821, "Si25": 2.084}, "bond_angles_degrees": [94.7, 105.8, 108.3, 109.1, 115.5, 120.0]}, {"atom": "Si25", "bonds_angstrom": {"N14": 1.816, "O284": 1.819, "C13": 1.898, "C40": 1.97, "N9": 2.084}}]}, "near_atoms_in_HSE06_angstrom": {"start": {"H286": [0.12, 0.17, -0.66], "N9": [-0.43, -0.25, 1.18], "O284": [0.89, 0.58, -1.07], "H285": [0.85, 1.53, -0.89], "Si25": [1.28, 0.29, 1.67], "Si23": [-1.68, 0.92, 1.67], "O233": [-0.93, 2.44, -0.41], "Si22": [-0.83, -1.98, 1.56], "O222": [1.51, -1.56, -1.36], "Si217": [2.63, -0.47, -0.85], "C13": [2.59, -0.88, 1.0], "N14": [1.74, 1.99, 1.24], "C10": [-1.17, 2.67, 0.99], "Si192": [-1.76, 2.45, -1.8], "N7": [-3.32, 0.43, 1.2], "O252": [3.22, 1.06, -1.2], "Si28": [0.54, 3.23, 1.65], "N5": [-2.51, -2.48, 1.15], "O230": [-0.64, 2.27, -2.94], "C40": [1.31, 0.24, 3.53], "O271": [1.66, 3.02, -1.85], "C38": [-1.65, 0.97, 3.53], "C37": [-0.8, -2.0, 3.45], "Si56": [0.04, 1.48, 4.15], "Si196": [3.2, 2.63, -1.58], "Si206": [0.73, 3.11, -3.17], "Si18": [3.43, 2.41, 1.68]}, "top, those over 0.1 Å from the start": {"H286": [0.0, 0.0, 0.0], "O284": [0.92, 0.41, -0.84], "H285": [0.93, 1.37, -0.88], "O222": [1.6, -1.68, -1.37]}, "end, those over 0.1 Å from the start": {"H286": [-0.57, -0.23, 0.14], "N9": [-0.61, -0.31, 1.16], "O284": [1.09, 0.52, -0.35], "H285": [1.05, 1.43, -0.65], "Si25": [1.34, 0.38, 1.44], "Si23": [-1.77, 0.96, 1.72], "Si22": [-0.89, -2.06, 1.59], "O222": [1.48, -1.48, -1.44], "N14": [1.81, 2.13, 1.31], "O252": [3.27, 1.01, -1.27], "O230": [-0.61, 2.17, -2.9], "C40": [1.29, 0.26, 3.41]}}, "run_times": ["r²SCAN relaxation in our DFT code (283 atoms): 42 s on 16 vCPUs (AMD EPYC).", "r²SCAN single point with a search for lower states in our DFT code (283 atoms): 96 s on 16 vCPUs (AMD EPYC).", "sketches of the reaction's routes from a model of springs: 2 s on 2 vCPUs (AMD EPYC).", "searches for saddles and their ends with a learned potential, and not DFT (286 atoms): 35 s on one shared H100.", "r²SCAN single point in our DFT code, 2 runs (286 atoms): 45 to 135 s each on 16 vCPUs (AMD EPYC, Intel Xeon).", "r²SCAN relaxation of a reaction's end in our DFT code, 2 runs (286 atoms): 158 to 165 s each on 16 vCPUs (Intel Xeon, Intel Xeon 6975P-C).", "search of the reaction's routes with the learned potential PET-MAD (286 atoms): 1,261 s on 16 vCPUs (AMD EPYC).", "r²SCAN relaxation of a reaction's end in our DFT code, 2 runs (286 atoms): 13 to 14 s each on one H100.", "r²SCAN elastic band in our DFT code (286 atoms): 49 s on one H100.", "r²SCAN single point with a search for lower states in our DFT code, 3 runs (286 atoms): 11 to 12 s each on one H100.", "HSE06 relaxation in our DFT code (283 atoms): 272 s on 16 vCPUs (AMD EPYC).", "HSE06 single point with a search for lower states in our DFT code, 4 runs (283 to 286 atoms): 30 to 34 s each on one H100.", "HSE06 relaxation of a reaction's end in our DFT code, 2 runs (286 atoms): 13 to 16 s each on one H100.", "HSE06 elastic band in our DFT code (286 atoms): 72 s on one H100.", "HISS single point with a search for lower states in our DFT code, 3 runs (286 atoms): 46 to 48 s each on one H100.", "HISS single point with a search for lower states in our DFT code (283 atoms): 56 s on one H200.", "RPBE single point with a search for lower states in our DFT code, 3 runs (286 atoms): 10 s each on one H100.", "RPBE single point with a search for lower states in our DFT code (283 atoms): 116 s on 16 vCPUs (AMD EPYC).", "r²SCAN+rVV10 single point with a search for lower states in our DFT code, 3 runs (286 atoms): 11 s each on one H100.", "r²SCAN+rVV10 single point with a search for lower states in our DFT code (283 atoms): 126 s on 16 vCPUs (AMD EPYC).", "r²SCAN displacements of hydrogen in our DFT code, 3 runs (286 atoms): 217 to 232 s each on 16 vCPUs (AMD EPYC 9755, Intel Xeon 6975P-C)."]}